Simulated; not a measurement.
{"formula": "Mg3MnO4", "space_group": "Cmmm", "property": "band gap", "method": {"name": "HSE06, without phonons or spin–orbit coupling", "program": "dft", "known_error": "In our tests on eight chalcogenides of divalent manganese, HSE06 missed the measured gap by 0.3 eV on average, and was about 1 eV too narrow in the one oxide."}, "notes": ["Whether the gap is direct is judged in the zone of the magnetic cell, which is twice as large as the crystal's primitive cell and folds its bands.", "Excitations within a partly filled d shell can absorb light far below this gap.", "The remaining notes are on the crystal's structure and ground state.", "r²SCAN+U can choose the wrong magnetic order, or give one to a crystal that really has none."], "values": {"band_gap_eV": 3.88, "gap_type": "direct", "least_direct_gap_eV": 3.88, "sizes_of_the_largest_moments_within_atomic_spheres_μB": {"Mn": 4.22}}, "structure": {"cell": {"a": 6.057, "b": 8.551, "c": 3.013}, "sites": [["Mg", "2a", 0, 0, 0], ["Mg", "4f", 0.25, 0.25, 0.5], ["Mn", "2b", 0.5, 0, 0], ["O", "4h", 0.239, 0, 0.5], ["O", "4i", 0, 0.2453, 0]], "relaxed_in": "r²SCAN+U (U = 1.7 eV on Mn)", "starting_structure": "a calculated one from the Alexandria database"}, "ground_state": {"method": "r²SCAN+U", "program": "dft", "energy_above_hull_meV_per_atom": 21, "band_gap_eV": 3.06, "magnetic_order": "antiferromagnetic"}, "run_times": {"this_property": ["HSE06 single point with band energies (16 atoms, 45 k-points, bands at 5 k-points, spin-polarised): 14 s on 16 vCPUs (AMD EPYC)."]}}